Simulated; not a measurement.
{"fragment": "H", "formula": "H", "covered_by": "CO*, 6 in the cell, or 6.6 a nm²", "face": "CoAl(110)", "about": "Part of a network of reactions for the thermal atomic layer deposition of CoAl on itself. The slab was cut from the crystal at rev-vdW-DF2's lattice (a = 2.839 Å), and is 6.2 Å thick, with its lowest 50% of atoms held and Al and Co outermost. It's the face that NiAl and RhAl have lowest in rev-vdW-DF2, and its surface energy is 5% above that of CoAl's own lowest, (210), at the middle of the film's range of chemical potentials. In rev-vdW-DF2's tests of this slab with Cl, CO and an adatom, a finer k-mesh than the energies' moved an energy of adsorption by up to 0.02 eV (0.8%), a wider cell (where the site was the same) by 0.006 eV (0.3%), and more held layers by 0.04 eV (1.9%), where the percentages are of those energies' mean size. The clean slab has no moment in rev-vdW-DF2, but r²SCAN+rVV10 has a magnetic state that is 41 meV an atom lower, which isn't used.", "method": "Plane-wave PAW DFT in our DFT code. rev-vdW-DF2 made the structures and vibrations, from starts that learned potentials proposed, and r²SCAN+rVV10, optB88-vdW and RPBE are single points on those structures. optB88-vdW is close kin to rev-vdW-DF2, so their agreement shows little. RPBE has no dispersion, so it binds large fragments too weakly, to the slab and to each other. A star marks what is adsorbed. Energies are electronic, with no zero-point energy unless they say so. PET-MAD ran with D3 dispersion. The slab is Al32Co32, with its lowest 32 atoms held, in a cell of 0.91 nm² by 22.5 Å, with a dipole correction. Its k-mesh is 2×2 shifted for structures and 3×3 shifted for energies, which are extrapolated from a Gaussian smearing of 0.2 eV. Each energy had a search for lower electronic states. rev-vdW-DF2's also tested for a magnet, and the other methods have spin only where it found one. In a bond or a structure the slab's atoms are marked (s) and the layer's (l), and z is from the slab's highest atom under the layer alone. Atoms count as bonded within 1.22 times the sum of their covalent radii plus 0.1 Å, and hollows of different stacking aren't told apart. Wavenumbers are with the slab held still, so by the reduced mass the stretch of a bond to one of its atoms is too low, by up to about half where that atom is much the lighter. The layer is held still too, so the stretch of a heavy atom's bond to one of its light atoms can be several times too low. The layer's copies are spectators, and whatever the equation names is added to them. Every structure has that same count, which stay whole on the slab but are arranged anew, and its energy is taken against the layer alone, as its own search arranged it, which needn't be the lowest way. What is added can squeeze the spectators into the rest of a small cell, which can cost more than on a wide face at this coverage. Only a metal atom that is added, bare or in a complex, may bond to spectators, and not if one of its ligands is their like. Any other bond to one counts as another species, and so as another step. Whether such a layer would form, or last at a process's temperature, isn't tested here.", "the_layer_alone_in_rev-vdW-DF2": {"copies_by_their_bonds": {"C to 1 Co": 6}}, "known_errors": ["Against 9 binding energies of H, O and small molecules on Ru, Rh and Ir, derived from measurements, the mean absolute error was 0.33 eV (29% of the mean size) in rev-vdW-DF2, 0.49 (43%) in r²SCAN+rVV10, 0.33 (29%) in optB88-vdW and 0.29 (25%) in RPBE. In rev-vdW-DF2, all of them were too strong. RPBE's error is mostly that of NH₃ and two alkanes, which it binds too weakly or not at all. In rev-vdW-DF2, 7 differences between them of over 0.2 eV (0.61 on average) were 25% off, and 100% had the right sign. So rev-vdW-DF2 missed our pass mark (0.2 eV and 25%, with differences under 50% off and 85% right in sign). Trends between faces are barely tested. No measured case had a halogen, a precursor or a large ligand, or was on Mo or a compound.", "That check is of clean faces. Among spectators only two values were checked, water's binding among O on Ru and CO's barrier to burning among O on Rh (with 0.44 of a layer, against the measured 0.5), and the mean absolute error was 0.18 eV (20% of the mean size) in rev-vdW-DF2, 0.33 (37%) in r²SCAN+rVV10, 0.18 (21%) in optB88-vdW and 0.27 (30%) in RPBE. These are too few for a pass.", "A lower arrangement may exist. A fragment that is no step's reactant has seldom had such a start.", "Of 161 random states and tops on covered faces, a search twice as long from another seed found one lower by over 0.1 eV for 29 (18%), by 1.12 eV at most, and only a higher one for 25. It found one for 1 of the 2 that had none.", "In 14 random cases with no spin in the narrower cells, VASP's r²SCAN+rVV10 gave the saddles' heights over their two ends within 0.008 eV of this program's on average (1.0% of their mean size), and 0.04 eV at worst."], "search": "The learned potential PET-MAD relaxed 72 starts, and then 32 changes to the lowest. Some were set aside, as it bonded to a spectator (14 starts). Another learned potential relaxed the lowest again. DFT relaxed 5 of the proposed structures.", "reaction": "0.5 H2(g) → H*", "its_energy_eV": {"covered": {"rev-vdW-DF2": -0.36, "r²SCAN+rVV10": -0.55, "optB88-vdW": -0.33, "RPBE": -0.18, "range": "0.37 eV, 104% of their mean size (0.22 eV without RPBE)", "signs": "agree"}, "clean": {"rev-vdW-DF2": -0.74, "r²SCAN+rVV10": -0.85, "optB88-vdW": -0.68, "RPBE": -0.6}}, "rise_from_the_clean_face_eV": {"rev-vdW-DF2": 0.38, "r²SCAN+rVV10": 0.3, "optB88-vdW": 0.35, "RPBE": 0.42, "range": "0.12 eV, 33% of their mean size (0.08 eV without RPBE)", "signs": "agree"}, "in_rev-vdW-DF2": {"bonded": "H to 1 Co", "bonded_on_the_clean_face": "H to 2 Co", "bonds_to_the_slab_Å": {"H1–Co(s)": [1.56]}, "bader_charge_e": -0.44, "work_function_eV": {"the_layer_alone": 5.87, "with_it": 5.88}, "wavenumbers_cm-1": "549 575 1633", "to_the_nearest_spectators_Å": ["H1–C(l) 2.84", "H1–C(l) 2.84", "H1–C(l) 3.12"], "structure_Å": "H1 0.00 0.00 1.12; Co(s) 0.74 -0.53 -0.15; C(l) 2.25 1.62 1.71; C(l) -0.78 -2.67 1.71; C(l) -2.50 1.77 1.71"}, "run_times": ["a search for a fragment's layers with the learned potential PET-MAD (92 atoms): 2,304 s on 16 vCPUs (AMD EPYC).", "anneals by molecular dynamics, and relaxations with a learned potential, and not DFT (76 atoms): 90 s on one shared H100.", "relaxations with a learned potential, and not DFT, 2 runs (76 to 77 atoms): 1 to 2 s each on one shared H100.", "rev-vdW-DF2 relaxation of a slab in our DFT code, 9 runs (76 to 77 atoms): 52 to 394 s each on 16 vCPUs (AMD EPYC, Intel Xeon).", "rev-vdW-DF2 single point on a slab in our DFT code, with a search for lower electronic states, 4 runs (76 to 77 atoms): 33 to 483 s each on 16 vCPUs (AMD EPYC).", "a search for a fragment's poses with the learned potential PET-MAD (65 atoms): 48 s on 16 vCPUs (AMD EPYC).", "a search for a fragment's poses among spectators with the learned potential PET-MAD (77 atoms): 213 s on 16 vCPUs (Intel Xeon).", "r²SCAN+rVV10 single point on a slab in our DFT code, with a search for lower electronic states, 2 runs (76 to 77 atoms): 97 to 129 s each on 16 vCPUs (AMD EPYC, Intel Xeon).", "optB88-vdW single point on a slab in our DFT code, with a search for lower electronic states, 2 runs (76 to 77 atoms): 30 to 46 s each on 16 vCPUs (AMD EPYC).", "RPBE single point on a slab in our DFT code, with a search for lower electronic states, 2 runs (76 to 77 atoms): 17 to 23 s each on 16 vCPUs (AMD EPYC).", "rev-vdW-DF2 force constants of an adsorbate by finite differences in our DFT code (77 atoms): 60 s on 16 vCPUs (AMD EPYC)."]}